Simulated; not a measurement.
{"formula": "Ca3GeO", "space_group": "Pm-3m", "property": "phonon spectrum", "method": {"name": "harmonic phonons by finite displacements in r²SCAN", "program": "Our DFT code for the forces and phonopy 4.13 for the interpolation, with our own scripts for the force constants and sums", "known_error": "In our tests of r²SCAN, 11 of 136 crystals with a measured structure had an imaginary mode, and in 7 crystals whose lowest mode was at 20i to 73i cm⁻¹, VASP's lay within 9 cm⁻¹ of it."}, "notes": ["The force constants are from frozen waves at 6 distinct wavevectors, on a superlattice that is at least 16 Å across. The softest waves were calculated again with more k-points.", "The zone's boundary is listed only where a wave doubles the cell.", "Its gap is so narrow that its electrons were smeared as a metal's are.", "The dispersion's lines are in the reciprocal axes of the conventional cell, and run from Γ up to the wave that doubles the primitive cell. A point with * is interpolated, which is least sure for the lowest branches, and can make a real mode imaginary. Without the LO–TO splitting, its longitudinal modes may be too low at ζ = 0, and any interpolated point is less sure.", "A negative frequency is an imaginary one.", "The remaining notes are on the crystal's structure and ground state.", "A measured crystal that otherwise matches it is reported with a distortion to a lower symmetry, which the calculated one lacks."], "caution": "Some of these results are doubtful; see the notes after them.", "values": {"has_imaginary_modes": true, "most_imaginary_frequency_cm-1": -43, "most_imaginary_at": "R", "highest_frequency_cm-1": 436, "optical_frequencies_at_gamma_cm-1": [115, 115, 115, 134, 134, 134, 267, 267, 267, 347, 347, 347], "frequencies_at_zone_boundary_cm-1": {"R": [-43, -43, -43, 120, 120, 120, 205, 205, 220, 220, 220, 373, 396, 396, 396], "M": [-34, 103, 122, 122, 147, 147, 149, 149, 205, 215, 250, 341, 349, 387, 387], "X": [99, 99, 101, 101, 133, 135, 154, 154, 192, 250, 250, 279, 351, 351, 436]}, "dispersion_cm-1": {"(ζ, 0, 0)": {"ζ = 0": [0, 0, 0, 115, 115, 115, 134, 134, 134, 267, 267, 267, 347, 347, 347], "ζ = 1/8*": [36, 36, 56, 116, 116, 132, 134, 135, 135, 265, 265, 271, 348, 348, 362], "ζ = 1/4*": [65, 65, 100, 116, 116, 135, 142, 142, 161, 259, 259, 277, 349, 349, 396], "ζ = 3/8*": [86, 86, 110, 110, 125, 135, 150, 150, 184, 253, 253, 278, 351, 351, 426], "ζ = 1/2": [99, 99, 101, 101, 133, 135, 154, 154, 192, 250, 250, 279, 351, 351, 436]}, "(ζ, ζ, 0)": {"ζ = 0": [0, 0, 0, 115, 115, 115, 134, 134, 134, 267, 267, 267, 347, 347, 347], "ζ = 1/8*": [48, 49, 74, 118, 119, 129, 135, 136, 151, 261, 262, 277, 348, 353, 370], "ζ = 1/4": [76, 86, 112, 114, 120, 130, 142, 144, 200, 241, 249, 298, 350, 366, 403], "ζ = 3/8*": [44, 102, 118, 124, 132, 139, 146, 147, 217, 230, 237, 324, 349, 381, 401], "ζ = 1/2": [-34, 103, 122, 122, 147, 147, 149, 149, 205, 215, 250, 341, 349, 387, 387]}, "(ζ, ζ, ζ)": {"ζ = 0": [0, 0, 0, 115, 115, 115, 134, 134, 134, 267, 267, 267, 347, 347, 347], "ζ = 1/8*": [56, 56, 87, 118, 118, 123, 146, 146, 152, 259, 259, 282, 353, 353, 377], "ζ = 1/4*": [75, 75, 92, 117, 117, 121, 178, 178, 196, 235, 235, 311, 368, 368, 402], "ζ = 3/8*": [38, 38, 38, 119, 119, 121, 206, 206, 215, 215, 217, 345, 386, 386, 399], "ζ = 1/2": [-43, -43, -43, 120, 120, 120, 205, 205, 220, 220, 220, 373, 396, 396, 396]}}, "density_of_states": {"bin_width_cm-1": 25, "percent_of_modes": [1, 2, 4, 8, 21, 9, 5, 4, 8, 9, 2, 2, 3, 2, 9, 7, 4, 0], "percent_imaginary": 0.8}, "mean_frequency_cm-1": null, "zero_point_energy_meV_per_atom": null, "vibrational_entropy_J_per_K_mol_atoms": null, "isochoric_heat_capacity_J_per_K_mol_atoms": null}, "structure": {"cell": {"a": 4.704}, "sites": [["Ca", "3c", 0, 0.5, 0.5], ["Ge", "1a", 0, 0, 0], ["O", "1b", 0.5, 0.5, 0.5]], "relaxed_in": "r²SCAN", "starting_structure": "a calculated one from the Materials Project"}, "ground_state": {"method": "r²SCAN", "program": "our DFT code", "energy_above_hull_meV_per_atom": 0, "magnetic_order": "none"}, "notes_on_the_results": {"notes": ["The band gap in r²SCAN is too small for Born charges, so the LO–TO splitting is left out near Γ, and the top of each band of modes may be too low. So may the highest frequency, and any gap between the bands may be too wide or not be real.", "There are imaginary modes at 2 of the 6 wavevectors that were calculated. The lowest calculated mode is 43i cm⁻¹ at R. It has 100% of its kinetic energy on Ca. Ca moves furthest. So the crystal would distort at 0 K, unless zero-point motion prevents it. Heat can make such a structure stable, which harmonic phonons can't show.", "The sums over the modes don't count as values, since they need every mode to be real. With every imaginary mode, which is 0.8% of all, taken as a real one of the same size, the sums over the zone give a mean frequency of 204 cm⁻¹, a zero-point energy of 37.9 meV per atom, and at 298 K an entropy of 30.7 and a heat capacity of 22.6 J/(K·mol of atoms).", "The remaining notes are on the crystal's structure and ground state.", "In r²SCAN, a gap as narrow as this crystal's is often half the real one, or less."]}, "run_times": {"this_property": ["Our DFT code, r²SCAN single point, 2 runs (5 atoms): 8 s (864 k-points) and 13 s (2,048 k-points) on 4 vCPUs (Intel Xeon).", "Our DFT code, r²SCAN single point, 18 runs: from 15 s (5 atoms, 864 k-points) to 88 s (10 atoms, 1,024 k-points) on 16 vCPUs, summing to 15 min.", "phonopy, phonon spectrum and thermal properties from given force constants (5 atoms): 2 s on 4 vCPUs (AMD EPYC).", "phonopy, phonon density of states from given force constants (5 atoms): 2 s on 4 vCPUs (AMD EPYC).", "phonopy, phonon dispersion from given force constants (5 atoms): 2 s on 4 vCPUs (AMD EPYC).", "Together these used 4.0 vCPU-hours."]}}